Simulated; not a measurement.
{"material": "amorphous Zn₄₇Sn₃₇Ga₁₆ oxide", "family": "amorphous oxide semiconductors", "design": {"base": "Zn", "second": "Sn", "second_percent": 37, "third": "Ga", "third_percent": 16, "fourth": null, "fourth_percent": 0}, "nominal_atomic_percent": {"Ga": 6.53, "O": 59.18, "Sn": 15.1, "Zn": 19.18}, "method": "One cell of this glass, which learned potentials quenched from the melt and DFT then relaxed. One cell's values scatter about the glass's. Springs kept the hot anions from pairing. So fast a quench leaves more disorder than a real glass has, and the composition may really crystallise or unmix. VASP then calculated the cells in r²SCAN+rVV10 at one k-point, without spin. A cell counts as relaxed if no force is over 0.15 eV/Å. A learned potential proposes how the ions follow a strain or a field, and directions in which it slides are pinned. That can leave one cell's modulus a fifth too high. The moduli are Voigt's averages, an upper bound. Neighbours are counted within 1.32 times the cation's usual distance to its three nearest anions, and their means are over the cations. The mean bond length averages each kind of bond's median. The formation energy is from the elements' crystals and molecules, whose runs had their own cutoff and k-meshes, with no correction. The electrons' responses are plain r²SCAN's. ε∞ is from our DFT code, by perturbation theory on a 3×3×3 mesh, with the cells as VASP had relaxed them. The ions' part of κ is VASP's, with Born charges from a finite field at one k-point. The spectrum is VASP's, of independent electrons on a 3×3×3 mesh, with the empty bands raised by HSE06's shift. Tauc's line is fitted where α is 30,000 to 200,000 per cm, and no gap is given where it ends well below the cells' lowest transitions. The index is at 633 nm, from our DFT code's ε∞, with that spectrum's dispersion.", "check_against_measurements": {"summary": "Against measurements on dense films and bulk glasses of oxides and oxynitrides, this method's mean error, and its root-mean-square error in a change, were: density 1% low and 5% (45 cases); Young's modulus 18% low and 21% (29 cases); index 1% high and 3% (34 cases); dielectric constant κ 3% low and 37% (76 cases); Tauc gap 13% low and 23% (31 cases, and 1 with no value). Over amorphous materials of all sorts, they were 1% high and 2% for 50 bond lengths, and 1% high and 13% for 53 coordination numbers. No formation energy or thermal conductivity was compared. Those cases had ε∞ from VASP's finite field at one k-point, so the index and κ with our DFT code's ε∞ haven't been compared with measurements.", "properties": {"density": {"bar": "met", "least_change_taken_as_resolved": "12%"}, "Young's modulus": {"bar": "missed, with an error in a change of 21% (23% among films), against a bar of 11% and 64% for predicting no change", "least_change_taken_as_resolved": "26%"}, "refractive index": {"bar": "missed, with an error in a change of 4.1% among films, against a bar of 3.5% and 19% for predicting no change", "least_change_taken_as_resolved": "7%"}, "dielectric constant κ": {"bar": "missed, with an error in a change of 37% (45% among films), against a bar of 15% and 90% for predicting no change", "least_change_taken_as_resolved": "57%"}, "mean bond length": {"bar": "missed, with an error in a change of 2.7% among films, against a bar of 2% and 22% for predicting no change", "least_change_taken_as_resolved": "4%"}, "mean coordination number": {"bar": "missed, with an error in a change of 13% (15% among films), against a bar of 10% and 69% for predicting no change", "least_change_taken_as_resolved": "17%"}}}, "atoms_in_the_cell": {"Ga": 8, "O": 61, "Sn": 15, "Zn": 19}, "density_g_per_cm3": 6.065, "youngs_modulus_gpa": 101.206, "mean_coordination": 5.071, "mean_bond_length_angstrom": 2.012, "formation_energy_ev_per_atom": -1.744, "static_dielectric_constant": 15.148, "refractive_index": 2.082, "bulk_modulus_gpa": 109.889, "shear_modulus_gpa": 37.581, "electronic_dielectric_constant": 4.145, "hse06_gap_between_levels_at_gamma_ev": 2.618, "failures": [], "structure_from_the_learned_potential": {"cubic_cell_side_angstrom": 10.783, "positions_angstrom": {"Ga": [[0.35, 9.376, 9.459], [5.727, 3.969, 7.082], [0.381, 3.815, 1.219], [9.387, 1.309, 0.094], [10.576, 3.244, 4.605], [1.165, 6.882, 0.491], [3.452, 10.762, 6.899], [1.234, 7.773, 6.658]], "O": [[8.036, 1.958, 3.81], [3.875, 4.486, 0.019], [0.101, 5.347, 0.094], [0.183, 0.405, 9.9], [1.5, 3.836, 5.045], [9.546, 9.046, 8.607], [1.368, 7.04, 4.798], [2.986, 0.264, 0.957], [8.286, 8.983, 0.569], [3.994, 9.264, 2.816], [1.053, 9.547, 3.29], [2.979, 6.914, 6.937], [4.042, 4.821, 3.74], [1.433, 2.496, 0.405], [3.95, 3.927, 6.537], [7.153, 7.278, 3.258], [5.457, 10.175, 0.9], [1.649, 8.819, 8.246], [2.922, 9.579, 5.38], [6.796, 3.785, 0.515], [6.604, 8.742, 8.793], [8.965, 9.533, 3.532], [6.364, 8.675, 6.015], [4.246, 9.538, 8.033], [9.4, 3.773, 5.913], [0.334, 6.285, 7.45], [9.532, 3.105, 0.686], [3.603, 8.747, 10.46], [10.18, 7.064, 2.637], [5.827, 0.609, 8.966], [8.145, 6.748, 7.918], [1.769, 3.421, 8.56], [2.972, 1.051, 8.922], [8.345, 1.721, 9.296], [5.066, 6.535, 8.867], [5.082, 6.43, 1.283], [1.785, 4.266, 2.347], [2.206, 6.914, 2.04], [0.005, 1.447, 4.277], [4.268, 7.324, 4.376], [10.084, 4.394, 3.19], [6.194, 10.48, 3.565], [5.875, 5.617, 6.204], [4.683, 1.876, 0.035], [10.327, 1.307, 7.212], [7.668, 6.166, 10.518], [7.942, 0.287, 6.601], [0.36, 8.487, 0.27], [5.939, 3.833, 8.915], [7.524, 1.272, 0.961], [2.193, 6.462, 9.798], [0.209, 9.296, 5.919], [9.199, 6.611, 5.184], [6.886, 2.684, 6.542], [5.112, 0.385, 6.104], [9.196, 4.169, 8.411], [7.144, 4.658, 3.141], [2.083, 1.107, 6.451], [2.881, 1.222, 3.65], [10.112, 0.356, 1.541], [5.23, 2.253, 2.843]], "Sn": [[3.931, 5.732, 5.572], [4.396, 0.473, 2.427], [1.466, 0.159, 4.727], [5.713, 5.373, 10.392], [3.045, 2.822, 10.1], [2.531, 8.199, 3.605], [9.353, 5.58, 6.905], [8.701, 2.398, 7.367], [7.065, 2.838, 2.325], [6.517, 2.164, 10.043], [8.657, 5.942, 3.35], [3.403, 7.705, 8.787], [8.178, 7.954, 9.637], [6.335, 10.173, 7.445], [4.206, 10.647, 10.082]], "Zn": [[10.295, 8.276, 4.355], [2.228, 3.101, 6.655], [9.315, 0.633, 3.311], [4.902, 9.315, 4.776], [8.909, 4.631, 10.316], [1.035, 5.187, 8.925], [9.87, 8.934, 1.727], [7.403, 8.822, 4.363], [4.725, 8.317, 1.213], [1.164, 0.561, 1.026], [9.656, 10.22, 6.99], [5.655, 6.052, 3.192], [0.905, 5.663, 3.455], [6.34, 7.14, 7.336], [2.918, 3.169, 3.669], [7.218, 10.144, 1.689], [1.003, 1.434, 8.441], [3.398, 5.283, 1.759], [6.655, 1.216, 5.019]]}}, "structure_relaxed_by_dft": {"cubic_cell_side_angstrom": 10.765, "positions_angstrom": {"Ga": [[0.359, 9.371, 9.434], [5.709, 3.957, 7.065], [0.356, 3.809, 1.252], [9.369, 1.299, 0.083], [10.522, 3.223, 4.581], [1.132, 6.869, 0.527], [3.429, 10.758, 6.928], [1.237, 7.77, 6.641]], "O": [[8.05, 1.975, 3.815], [3.861, 4.481, 10.759], [0.079, 5.333, 0.107], [0.172, 0.417, 9.88], [1.464, 3.869, 5.018], [9.539, 9.023, 8.578], [1.361, 7.035, 4.786], [2.979, 0.269, 0.96], [8.281, 8.978, 0.559], [3.998, 9.255, 2.822], [1.057, 9.537, 3.267], [2.979, 6.904, 6.93], [4.048, 4.803, 3.745], [1.409, 2.49, 0.406], [3.924, 3.927, 6.539], [7.145, 7.281, 3.228], [5.457, 10.152, 0.896], [1.661, 8.823, 8.221], [2.899, 9.547, 5.395], [6.777, 3.784, 0.516], [6.596, 8.739, 8.799], [8.95, 9.513, 3.54], [6.351, 8.657, 6.012], [4.247, 9.506, 8.031], [9.358, 3.771, 5.889], [0.331, 6.273, 7.427], [9.483, 3.091, 0.709], [3.589, 8.724, 10.461], [10.183, 7.065, 2.579], [5.803, 0.617, 8.949], [8.132, 6.745, 7.893], [1.749, 3.407, 8.547], [2.965, 1.025, 8.898], [8.322, 1.716, 9.27], [5.056, 6.519, 8.853], [5.089, 6.407, 1.284], [1.817, 4.24, 2.34], [2.227, 6.899, 2.042], [0.024, 1.44, 4.242], [4.262, 7.314, 4.371], [10.088, 4.383, 3.145], [6.194, 10.47, 3.567], [5.875, 5.606, 6.184], [4.665, 1.872, 0.047], [10.305, 1.317, 7.177], [7.657, 6.157, 10.499], [7.922, 0.287, 6.584], [0.371, 8.495, 0.27], [5.942, 3.822, 8.897], [7.5, 1.265, 0.957], [2.167, 6.46, 9.796], [0.212, 9.298, 5.895], [9.206, 6.585, 5.138], [6.863, 2.669, 6.518], [5.089, 0.383, 6.102], [9.195, 4.162, 8.394], [7.159, 4.659, 3.13], [2.066, 1.126, 6.436], [2.892, 1.208, 3.659], [10.087, 0.348, 1.546], [5.243, 2.254, 2.845]], "Sn": [[3.929, 5.728, 5.57], [4.401, 0.474, 2.424], [1.464, 0.148, 4.728], [5.709, 5.36, 10.373], [3.025, 2.808, 10.087], [2.529, 8.185, 3.587], [9.332, 5.576, 6.878], [8.678, 2.397, 7.349], [7.083, 2.84, 2.317], [6.5, 2.158, 10.031], [8.663, 5.957, 3.287], [3.393, 7.682, 8.784], [8.176, 7.942, 9.621], [6.323, 10.157, 7.438], [4.203, 10.613, 10.072]], "Zn": [[10.292, 8.255, 4.331], [2.192, 3.115, 6.63], [9.296, 0.621, 3.322], [4.879, 9.31, 4.796], [8.893, 4.617, 10.301], [1.012, 5.177, 8.924], [9.866, 8.953, 1.722], [7.381, 8.809, 4.361], [4.72, 8.287, 1.224], [1.157, 0.55, 1.043], [9.632, 10.203, 6.966], [5.655, 6.041, 3.201], [0.973, 5.571, 3.543], [6.318, 7.131, 7.333], [2.941, 3.147, 3.66], [7.217, 10.119, 1.699], [0.984, 1.446, 8.423], [3.405, 5.274, 1.741], [6.632, 1.22, 4.998]]}}, "run_times": ["r²SCAN response to a field in our DFT code, 4 runs (98 to 103 atoms): 28 to 36 s each on one H100."]}